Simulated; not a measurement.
{"material": "amorphous Al₀.₈Ta₀.₂O₁.₇ on monolayer WS₂", "family": "amorphous insulators on monolayer channels", "design": {"channel": "WS2", "host": "Al", "guest": "Ta", "share": 0.2, "nitrogen": 0}, "what": "band alignment of amorphous Al₀.₈Ta₀.₂O₁.₇ and monolayer WS₂, as the mean of 14 stacks", "method": "A stack is periodic, with one perfect trigonal prismatic sheet of 12 formula units between the two faces of a film of the insulator. The film was melted and quenched alone by the learned potential PET-MAD, with every mass set to 25 u, and four hydrogens on each face, which extra anions balance (two H₂O in an oxide). Restraints kept it within 21 Å, the anions apart, and each hydrogen on an anion near its face. That potential, with D3's dispersion, laid the sheet on the film and set the stack's height. Then r²SCAN+rVV10 relaxed its atoms for up to about eight steps at Γ, and r²SCAN at one other k-point lined up the sheet and the film's middle by the potentials at their atoms. The insulator's edges are medians over 6 cells of the glass alone, which PET-MAD quenched and r²SCAN relaxed. They are from PBE0 with 1/ε∞ of exact exchange, in one snapshot of PET-MAD's zero-point and 300 K vibrations. The sheet is cut from the 2H crystal, as r²SCAN+rVV10 relaxes that. Its edges are the free sheet's in HSE06, each moved as spin–orbit coupling moves r²SCAN's. The code is our DFT code, but for the crystal, the spin–orbit shifts and the glass's ε∞, which are VASP's. VASP is version 6.6.1, in our patched build r9 for the channel, and our patched build r10 for the permittivity. Stacks and cells of the glass are tested by their structures, with limits of our own, and those that fail are left out of the means. A stack fails if its film flew apart in the melt, if its film is polarised, if it holds a molecule of N₂, or if it partly crystallised. A cell of the glass fails for either of the last two reasons, and also counts as partly crystallised if neighbouring cations' bond-order vectors q₆ overlap by over 0.5 on average. One with a bond between two anions is also run in r²SCAN on 2×2×2 k-points, and fails unless it has a gap of at least 0.5 eV there. Any that fail several tests are counted under only one. The method's own check against measurements was made without these tests. A film counts as polarised if its ions' formal charges, such as −2 for O, add up to a dipole of over 15 e Å, or if its potential varies by over 1 eV with depth. That potential is r²SCAN's at the atoms, less the bulk glass's, averaged over each of six layers 3 Å deep, and without the part that the two surfaces share in the median of this design's films. In 5 of the 6 cells of the glass that count, the conduction edge passes over a different number of empty levels in the snapshot than at rest, so its shift with the vibrations is partly a change of level. PET-MAD gives forces in two ways, as the gradient of its energy and by a quicker direct prediction, which needn't agree with it. The glass alone was quenched with the gradient. The stacks, and the glasses in the method's own check against measurements, were quenched with the direct forces. The optical permittivity is from r²SCAN in VASP.", "check_against_measurements": {"summary": "This method failed its check, against 20 barriers for holes by photoemission on MoS₂ and WS₂ of one or more layers. A change of insulator was 1.31 eV off (root mean square), where 0.5 was allowed and predicting no change gives 1.28. The values were 1.0 eV off, and the worst, one each of TiO₂ and ZnO, 2.5 eV. Three changes of channel on silica were 0.95 eV off, against 0.57. Six conduction edges by internal photoemission were from 0.4 eV too low to 1.4 eV too high. These figures are from before hydrogen was tethered to the anions in the melt. The channel's gap, which the barrier for electrons subtracts, is unchecked, as are the density, the permittivity and the bonds.", "properties": {}}, "caveats": ["A stack has a gap if r²SCAN gives it over 0.3 eV at its one k-point. The others are averaged in, and the mean is unsound if they are the majority.", "By our own rule, a cell is partly crystallised if its cations' strongest Bragg peak is over half a perfect crystal's. Glassy ones have 0.15 to 0.4 of it, and some lie between.", "The hybrid's gaps of these glasses can miss those of real films by about 2 eV either way. Silica's is 9.9 eV against a measured 8.9 (Afanas'ev and Stesmans, 2000).", "The quick quench leaves defects in some films, such as molecules of water, or silicon with under four anions."], "caution": "Some of these results are doubtful; see the notes after them.", "against_photoemission": "This very pair wasn't compared. In the check's Al₂O₃ on monolayer WS₂, the barrier for holes is 0.32 eV above one group's measured value. This design may miss by another amount.", "percent_of_stacks_with_a_gap": 100.0, "channel_gap_ev": 2.09, "values": {"electron_barrier_ev": 1.697, "hole_barrier_ev": 3.052, "insulator_gap_ev": 6.84, "density_g_cm3": 4.182, "optical_permittivity": 2.951}, "standard_errors_of_sampling": {"electron_barrier_ev": 0.163, "hole_barrier_ev": 0.138, "insulator_gap_ev": 0.082, "density_g_cm3": 0.045, "optical_permittivity": 0.032}, "standard_deviation_between_stacks_ev": 0.497, "with_the_glass_edges_from": {"r2scan": {"electron_barrier_ev": 0.991, "hole_barrier_ev": 1.354}, "hse06": {"electron_barrier_ev": 1.25, "hole_barrier_ev": 2.154}, "dielectric_dependent_pbe0_at_rest": {"electron_barrier_ev": 1.916, "hole_barrier_ev": 3.159}}, "tests_of_the_structures": {"stacks": {"calculated": 16, "passed": 14, "polarised": 2}, "cells_of_the_glass": {"calculated": 6, "passed": 6}}, "estimate_for_four_sheets": {"how": "No such stack was calculated. Four free sheets' edges are placed by the potentials at their outermost sheet's atoms, in the monolayer's line-up. They are from a 6×6 k-mesh, which can widen the gap by about 0.1 eV.", "electron_barrier_ev": 1.732, "hole_barrier_ev": 3.433, "channel_gap_ev": 1.674}, "definitions": "The barrier for holes is the channel's valence edge less the insulator's, and that for electrons is the insulator's conduction edge less the channel's. By our own rule, the glass's valence edge passes over one filled level for every 20 anions, which in oxides usually puts it 0.2 to 0.7 eV under the highest, and with nitrogen can put it further. Its conduction edge passes over up to as many empty levels that are spread over fewer than ten atoms.", "notes_on_the_results": {"caveats": ["The barriers rest on the dipoles of the film's faces, which the potential and the assumed amount of hydrogen set, and the standard errors leave that out. The potential feels no long-range field, and nothing keeps a film unpolarised. So a stack's barriers are for the film's middle, between faces whose own can differ by up to 1 eV in the stacks that count. An insulator that is grown on a sheet may meet it quite differently, and its screening of the sheet's gap isn't included."]}, "run_times": ["r²SCAN and HSE06 on the channel in our DFT code, 2 runs (3 to 12 atoms): 22 to 28 s each on 16 vCPUs (AMD EPYC, Intel Xeon).", "melt and quench of the film with PET-MAD, 16 runs (136 atoms): 1,854 to 2,427 s each on 4 vCPUs (AMD EPYC).", "relaxation of the sheet on the film with PET-MAD and D3, 16 runs (172 atoms): 475 to 859 s each on 4 vCPUs (AMD EPYC).", "r²SCAN+rVV10 relaxation of the stack in our DFT code, 16 runs (172 atoms): 51 to 138 s each on 16 vCPUs (AMD EPYC, Intel Xeon).", "melt, quench and vibrations of the glass with PET-MAD, on its energy's gradient, 6 runs (119 atoms): 4,141 to 4,448 s each on 4 vCPUs (AMD EPYC).", "r²SCAN relaxation of the glass in our DFT code, 6 runs (119 atoms): 109 to 292 s each on 16 vCPUs (AMD EPYC).", "levels of the glass in our DFT code, once with HSE06 and twice with dielectric-dependent PBE0, 6 runs (119 atoms): 168 to 453 s each on 16 vCPUs (AMD EPYC, Intel Xeon)."]}